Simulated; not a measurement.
{"formula": "Zn3BeSe4", "space_group": "I-42m", "property": "point defect", "of": {"defect": "Zn on Be's site"}, "method": {"name": "DD-RSH-CAM supercell at one k-point, with the atoms held where r²SCAN left them after a search in PBEsol, and corrected for its size", "program": "VASP 6.6.1, with our DFT code for the band gap and the permittivities, and pydefect 0.10.1 for the correction"}, "notes": ["Charges from +2 to −2 were calculated, in a supercell of 48 atoms whose images lie 10.4 Å apart. There, at one mean-value k-point, away from Γ, VASP relaxed 17 defect structures with PBEsol, and then, with r²SCAN, the best at each charge that the defect held. A relaxation stops, often at its first step in the second functional, once it is predicted to gain under 4 meV more in the first or 8 meV in the second, and that gain is counted. One that runs out of steps may have up to 50 meV left. The size correction (after Kumagai and Oba) uses a static permittivity of 9.0 to 9.1 by axis.", "An electron that might trap itself beside it wasn't sought. Only the nearest neighbours are listed, so longer bonds may be left out.", "The remaining notes are on the crystal's structure and ground state.", "The gap in r²SCAN is typically 20 to 30% too narrow, by our tests."], "values": {"host_band_gap_eV": 3.59, "stable_charges": [0], "transition_levels": []}, "structure": {"cell": {"a": 5.542, "c": 11.049}, "sites": [["Zn", "2a", 0, 0, 0], ["Zn", "4d", 0, 0.5, 0.25], ["Be", "2b", 0, 0, 0.5], ["Se", "8i", 0.2342, 0.2342, 0.3815]], "relaxed_in": "r²SCAN", "starting_structure": "a calculated one from the Alexandria database"}, "ground_state": {"method": "r²SCAN", "program": "our DFT code", "energy_above_hull_meV_per_atom": 10, "magnetic_order": "none"}, "notes_on_the_results": {"notes": ["VASP then ran DD-RSH-CAM on two of the defect's structures and on the perfect cell, with the atoms held. Those are the states that were stable in r²SCAN or might become so, and the hybrid hasn't tested any other charge. The valence-band top is the perfect cell's highest level, moved by r²SCAN's step from its k-point to the true top, and the gap of 3.6 eV is DD-RSH-CAM's by our DFT code. DD-RSH-CAM's share of exact exchange falls from 100% at short range to 16% at long range, which is the inverse of the crystal's electronic permittivity, and is half way between at 0.4 Å.", "The defect is neutral at every Fermi level, with no level found in the gap. No positive state was found to be stable in the gap. No negative state was found to be stable in the gap.", "Counting from the valence-band top, the study from r²SCAN's energies, in HSE06's gap of 3.0 eV, has no level in the gap.", "At a charge of 0, it has 4 Se at 2.42 Å, where Be had 4 Se at 2.25 Å."], "on_the_method": {"known_error": "This sort of defect wasn't checked systematically, but donors' levels deeper than 0.1 eV were 0.4 eV from measured ones on average, and anion vacancies' 0.2 eV."}}, "run_times": {"this_property": ["Our DFT code, r²SCAN DFPT permittivity and Born charges with their ground state (8 atoms, 5×5×5 k-mesh, further k-points of its own for the field's response): 10 s on 16 vCPUs (AMD EPYC).", "Our DFT code, RPA@r²SCAN dielectric matrix at one q-point with its ground state (8 atoms, 4 k-points, 708 empty bands, 150 eV screening cutoff): 11 s on 16 vCPUs (AMD EPYC).", "Our DFT code, DD-RSH-CAM single point (8 atoms, 75 k-points): 39 s on 16 vCPUs (AMD EPYC).", "Our DFT code, r²SCAN single point (8 atoms, 75 k-points): 7 s on 4 vCPUs (AMD EPYC).", "Our DFT code, HSE06 single point (8 atoms, 75 k-points): 23 s on 16 vCPUs (AMD EPYC).", "Our DFT code, r²SCAN single point with band energies (8 atoms, 147 k-points, bands at 4 k-points): 8 s on 4 vCPUs (AMD EPYC).", "Our DFT code, r²SCAN DFPT Γ-point phonons, permittivity and Born charges with their ground state (8 atoms, 5×5×5 k-mesh, further k-points of its own for the field's response): 26 s on 16 vCPUs (AMD EPYC).", "pydefect, finite-size charge corrections, 16 runs: 2 to 3 s each on 4 vCPUs (AMD EPYC), summing to 33 s.", "Its runs, timed or not, include those on the perfect crystal, and the semilocal search for the defect's structures."]}}